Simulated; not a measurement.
{"formula": "Fe3GaB", "space_group": "C2/m", "property": "magnetic ground state among collinear orders", "method": {"name": "r²SCAN", "program": "dft", "known_error": "On metals of V to Ni other than oxides and halides in our tests, it told rightly whether a magnet has a net moment or is an antiferromagnet in 82 of 96, made strong magnets' net moments 14% too large on average, and gave moments to 13 of 22 that have no magnetic order. Its competing phases and elements may have used one too. Put on one zero, their energies agreed within 0.13 meV per atom in nine of ten, but about one magnetic run in fifty ended in another state."}, "notes": ["The moments are spins alone, and a site's is that within a sphere whose radius is about 0.4 of its atom's shortest bond.", "A label such as Fe1 counts that element's sites, in the structure's order.", "r²SCAN puts the magnetic metals Cr, Fe and Co too low in energy beside many of their compounds, so one that has been made can seem unstable, most of all where that element is among its competing phases.", "r²SCAN can give a metal moments that are too large, or that the real one lacks, and can choose the wrong order."], "caution": "Some of these results are doubtful; see the notes after them.", "structure": {"cell": {"a": 9.561, "b": 2.896, "c": 7.969, "beta": 91.63}, "sites": [["Fe", "4i", 0.0527, 0, 0.3626], ["Fe", "4i", 0.2343, 0, 0.6362], ["Fe", "4i", 0.4338, 0, 0.1601], ["Ga", "4i", 0.1591, 0, 0.0891], ["B", "4i", 0.4117, 0, 0.4471]], "relaxed_in": "r²SCAN", "starting_structure": "a calculated one from the Alexandria database"}, "values": {"magnetic_order": "antiferromagnetic", "kind_of_order_is_decided_in_this_method": true, "net_moment_μB_per_formula_unit": 0.0, "site_moments_μB": {"Fe1": [2.14, -2.14], "Fe2": [2.56, -2.56], "Fe3": [2.71, -2.71], "B": [0.11, -0.11]}, "list_of_orders": [{"order": "the ground state's order (spins opposed in none of the Fe1–Fe1 pairs at 2.41 Å, none of the Fe2–Fe2 pairs at 2.63 Å and all of the Fe3–Fe3 pairs at 2.75 Å)", "energy_meV_per_magnetic_atom": -5.2}, {"order": "parallel spins", "energy_meV_per_magnetic_atom": 0}, {"order": "spins opposed in all of the Fe1–Fe1 pairs at 2.41 Å, none of the Fe2–Fe2 pairs at 2.63 Å and none of the Fe3–Fe3 pairs at 2.75 Å", "energy_meV_per_magnetic_atom": 62}]}, "ground_state": {"method": "r²SCAN", "program": "dft", "energy_above_hull_meV_per_atom": 84}, "notes_on_the_results": {"notes": ["By their coarse meshes of k-points, the list's energies can be several meV off.", "Spins are parallel out to 2.75 Å, and opposed in 1/3 of the Fe3–Fe3 pairs at 2.89 Å and in none of the Fe1–Fe1 pairs at 2.90 Å.", "This is the lowest state found from 42 collinear starts. The list's distances and energies, per Fe, are from rougher runs with fewer k-points, on the structure relaxed from parallel spins. With the two compared states relaxed and with the full k-points, this state lies 10.9 meV per Fe below parallel spins. The list leaves out further states, from +68 up."]}}